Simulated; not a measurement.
{"formula": "MgW4O12", "space_group": "P-42m", "property": "Bader charges", "method": {"name": "r²SCAN+U (U = 3 eV on W), with Bader's analysis of the density", "program": "our DFT code", "known_error": "In our tests on over 100 crystals, our DFT code's and VASP's mean charges of an element differed by 0.01 e in the median, and by about 0.3 e at most, in perchlorates, where our DFT code's match a calculation with all the electrons."}, "notes": ["Sites are numbered by element in the order of the structure's list, and are given only where an element's atoms differ by 0.05 e or more.", "A Bader charge is not an oxidation state: in a salt it's usually smaller, and in an alloy it also counts how the atoms share the space.", "Our own script averages the atoms' charges, and gives any maximum of the density on a bond between two like atoms of a non-metal or metalloid to those atoms.", "Electrons between the atoms, as in an electride, count as an atom's unless the density has a maximum there.", "The values leave out spin–orbit coupling.", "The remaining notes are on the crystal's structure and ground state.", "r²SCAN+U can choose the wrong magnetic order, or give one to a crystal that really has none."], "caution": "The crystal's structure or ground state is in some doubt; see the notes after the results.", "values": {"mean_charges_e": {"Mg": 1.8, "W": 3.11, "O": -1.19}, "charges_of_unlike_sites_e": {"O1": -1.26, "O2": -1.11, "O3": -1.24, "O4": -1.14}, "mean_basin_volumes_Å3": {"Mg": 5.6, "W": 9.0, "O": 14.0}}, "structure": {"cell": {"a": 5.284, "c": 7.645}, "sites": [["Mg", "1a", 0, 0, 0], ["W", "4m", 0, 0.5, 0.2533], ["O", "2e", 0.5, 0, 0], ["O", "2f", 0.5, 0, 0.5], ["O", "4n", 0.1837, 0.1837, 0.2289], ["O", "4n", 0.3026, 0.3026, 0.7479]], "relaxed_in": "r²SCAN+U (U = 3 eV on W)", "starting_structure": "a calculated one from the Materials Project"}, "ground_state": {"method": "r²SCAN+U", "program": "our DFT code", "energy_above_hull_meV_per_atom": 113, "magnetic_order": "antiferromagnetic"}, "notes_on_the_results": {"notes": ["The remaining notes are on the crystal's structure and ground state.", "The crystal's relaxation began in space group P-4 with 17 atoms in the primitive cell, and ended within 0.03 Å of the higher symmetry of space group P-42m.", "Another structure of this formula, one from the Materials Project in space group Pm, lies 34 meV per atom below the crystal.", "The ground state's Fermi level lies about 1.2 eV above a gap of about 1.3 eV, with 4 electrons between them for every 34 atoms.", "The crystal comes out as a metal with its U, which suits insulators: a U favours moments, and an order of charges or orbitals that would open a gap can be missed."]}, "run_times": {"this_property": ["Our DFT code, r²SCAN+U single point with Bader charges (34 atoms, 196 k-points, spin-polarised): 56 s on 16 vCPUs (AMD EPYC)."]}}